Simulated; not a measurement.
{"formula": "SrCo2Fe(PO4)3", "space_group": "Imma", "property": "a calculation that gave no result", "of": {"calculation": "the electrons' response", "settings": {"functional": "hse06"}}, "method": {"name": "the electrons' response in HSE06, for the crystal as relaxed in r²SCAN+U (U = 2.3 eV on Co and 2.5 eV on Fe)", "program": "dft"}, "notes": ["The remaining notes are on the crystal's structure and ground state.", "In our tests on oxides, the gap in r²SCAN with a U missed measured ones by 0.5 eV on average, and was about as often too wide as too narrow.", "r²SCAN+U can choose the wrong magnetic order, or give one to a crystal that really has none."], "structure": {"cell": {"a": 10.425, "b": 13.293, "c": 6.563}, "sites": [["Sr", "4e", 0, 0.25, 0.4041], ["Co", "8g", 0.25, 0.6329, 0.25], ["Fe", "4a", 0, 0, 0], ["P", "4e", 0, 0.25, 0.9102], ["P", "8g", 0.25, 0.0722, 0.25], ["O", "8h", 0, 0.1564, 0.046], ["O", "8i", 0.1172, 0.25, 0.765], ["O", "16j", 0.1386, 0.0043, 0.7957], ["O", "16j", 0.2105, 0.1359, 0.4323]], "relaxed_in": "r²SCAN+U (U = 2.3 eV on Co and 2.5 eV on Fe)", "starting_structure": "a calculated one from the Materials Cloud three-dimensional crystals database, as copied in the data set Massive Atomic Diversity"}, "ground_state": {"method": "r²SCAN+U", "program": "dft", "energy_above_hull_meV_per_atom": 0, "magnetic_order": "antiferromagnetic"}, "notes_on_the_results": {"notes": ["It was stopped before it finished."]}, "run_times": {"this_calculation": ["HSE06 single point (76 atoms, 8 k-points, spin-polarised): 81 min on 16 vCPUs (AMD EPYC).", "HSE06 DFPT permittivity and Born charges with their ground state, unfinished (76 atoms, 8 k-points, spin-polarised): 10 h on 32 vCPUs (AMD EPYC).", "Together these used 342 vCPU-hours."]}}